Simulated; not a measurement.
{"material": "ZrO2 with Al on 6.25% of the cation sites and Ta on 6.25% of the cation sites, as a (001) film at 0% biaxial strain", "series": ["Fluorite oxides with 2 Al on cation sites and 2 Ta on cation sites, in a cell of 32 formula units, as a (001) film at 0% strain: the host changes", "ZrO2 with 2 X on cation sites and 2 Ta on cation sites, in a cell of 32 formula units, as a (001) film at 0% strain: the element X changes", "ZrO2 with 2 Al on cation sites and 2 Ta on cation sites, in a cell of 32 formula units, as a (001) film: the strain changes"], "method": "Plane-wave PAW DFT in our DFT code, with static nuclei, in a neutral periodic cell of 32 formula units, Zr28Al2Ta2O64. Structures were searched with the learned potential PET-MAD, which also proposed the steps, and relaxed on r²SCAN+rVV10's forces at the k-point (¼, ¼, ¼). Values in r²SCAN, PBEsol and LDA are each relaxed again in that functional, on its own lattice, and HSE06's are single points on the r²SCAN+rVV10 structures. Energies, gaps and charges are taken on four k-points that include Γ, after a search for lower electronic states, which also tries spin in the main method, and in the others if the gap is narrow. A gap is between the last filled and the first empty level there, a defect's included. The smooth cutoff is centred at 570 eV, or 510 eV in HSE06. The film is a bulk cell with no surfaces, whose plane is held at this strain from the same composition's stress-free polar phase (positive is tensile). It can stretch and shear out of that plane. The polar phase's long axis is a, its polar and spacer layers alternate along b, and its polar axis is c. Space groups are those of the pure oxides. The starting state was tested for a plateau by relaxing its atoms further, towards 0.001 eV/Å, and then its cell if they moved, and any fall of over 0.5 meV per formula unit was kept. The reversed states and any minimum on a route weren't tested so. The cations are in one fixed quasi-random arrangement. Coordinations are Hoppe's effective ones, with their weighted bond lengths. The dopants' and vacancies' sites aren't searched again in the reversed state, so it can differ in energy. Uniform reversal is a climbing elastic band on which the rows of anions along c are held in step, as is the ions' net shift along a and b. The atoms are otherwise free. A barrier is its top over the starting state. That top wasn't tested for a second unstable direction, so a lower way may lie beside it. The polarisation is half the charge that a reversal moves along c, by Berry phases. Those phases, and the images' and the reversed state's energies, are at (¼, ¼, ¼). The steepest slope is the field along c at which the band's own path would run downhill throughout. Nothing is relaxed in a field, so it only estimates the intrinsic coercive field. Real films switch by nuclei and moving walls, at lower fields. The free path holds no atoms, and its barrier depends on the cell's size. It was searched with PET-MAD, on which its way between the saddles rests. The other methods have only the saddle that is highest in the main one.", "known_errors": ["The checks against measurements give mean differences, for r²SCAN+rVV10 unless another method is named. Our marks were set beforehand. A value's is in brackets, and changes between compositions or stresses have to be within 50% of their size, with 80% going the right way.", "The polarisation by the tetragonal route, against spontaneous ones inferred from Y-doped HfO2 films: 12% off on 3 values (mark 20%). This met our marks.", "That polarisation, against √3 times the remanent one of (111) HfO2 films with Ce, Y or Zr: 2.1 times as large on 5 values (mark 20%); the changes are 46% off; 2 of 2 go the right way. This missed our marks. A remanent value counts only the part of a film that is polar and switches.", "The steepest slope of a uniform reversal's energy against its polarisation, on the route where it's least, against the coercive fields along c of (111) HfO2 films with Ce, Y or Zr: 7.7 times as large on 5 values (mark 50%). This missed our marks. Films switch by nuclei and moving walls.", "Barriers have no measured values. Other dopants weren't checked, nor the effects of vacancies or strain.", "VASP's r²SCAN+rVV10 differs by 4% on 22 barriers (of 74 meV per formula unit on average).", "In undoped crystals, on 24 barriers (of 106 meV per formula unit on average), the differences from the RPA are 5% for r²SCAN+rVV10, 7% for r²SCAN, 5% for PBEsol, 9% for LDA and 12% for HSE06.", "The free path is searched twice, the second time harder, and the lower sound one is kept. ", "Our DFT code warns that the Berry phases' mesh is coarse, but 2×2×4 k-points changed 15 polarisations by 0.3% at most.", "Another quasi-random arrangement of the dopants changed 48 uniform barriers by 11% on average, and 37 meV per formula unit at most."], "starting_state": {"r²SCAN+rVV10": {"a_b_c_A": [5.273, 5.019, 5.057], "angles_deg": [90.7, 89.0, 90.0], "volume_per_cation_site_A3": 33.45, "by_element": {"Al": {"coordination": 5.7, "bond_A": 1.96}, "Zr": {"coordination": 6.6, "bond_A": 2.137, "bader_charge_e": 2.69}, "Ta": {"coordination": 6.5, "bond_A": 2.036, "bader_charge_e": 3.04}, "O": {"coordination": 3.3, "bond_A": 2.115, "bader_charge_e": -1.35}}, "mean_anion_shifts_from_fluorite_A": {"tetragonal_along_a": 0.379, "polar_along_c": 0.249, "antipolar_along_c": 0.272}, "mean_stress_in_the_plane_GPa": 0.0}, "gap_eV": {"r²SCAN+rVV10": 4.15, "HSE06": 5.28}}, "uniform_reversal": {"by the tetragonal structure": {"motion": "The threefold oxygens go back through their fluorite sites, and the same layers end polar.", "barrier_meV_per_formula_unit": {"r²SCAN+rVV10": 28.5, "PBEsol": 29.2, "LDA": 30.6, "HSE06": 24.5}, "polarisation_uC_per_cm2": {"r²SCAN+rVV10": 47.1, "r²SCAN": 43.9, "PBEsol": 48.3, "LDA": 51.4}, "steepest_slope_as_a_field_there_and_back_MV_per_cm": {"r²SCAN+rVV10": [7.4, 8.4], "PBEsol": [7.5], "LDA": [7.9, 8.8]}, "reversed_state's_energy_meV_per_formula_unit": {"r²SCAN+rVV10": 2.8, "PBEsol": 2.8, "LDA": 2.9}, "no_field": "In r²SCAN the band takes another way, or is too irregular for one.", "r²SCAN+rVV10": {"tetragonal_minimum": "yes", "anions'_mean_travel_against_the_cations_A": 0.499, "effective_charge_of_an_anion_over_that_travel_e": -1.97, "images": {"charge_switched_uC_per_cm2": [0.0, 6.4, 13.4, 21.1, 30.1, 39.5, 45.5, 52.5, 60.9, 70.2, 79.3, 87.1, 94.2], "energy_meV_per_formula_unit": [0.0, 5.1, 14.9, 19.0, 15.2, 8.0, 4.4, 11.2, 23.3, 28.9, 22.6, 9.5, 2.8], "largest_force_left_eV_per_A": 0.03}}, "top": {"r²SCAN+rVV10": {"a_b_c_A": [5.273, 5.019, 5.073], "angles_deg": [89.6, 88.2, 90.0], "volume_per_cation_site_A3": 33.55, "by_element": {"Al": {"coordination": 4.4, "bond_A": 1.873, "bader_charge_e": 2.59}, "Zr": {"coordination": 6.2, "bond_A": 2.123, "bader_charge_e": 2.69}, "Ta": {"coordination": 5.8, "bond_A": 2.004, "bader_charge_e": 3.03}, "O": {"coordination": 3.0, "bond_A": 2.095, "bader_charge_e": -1.35}}, "mean_anion_shifts_from_fluorite_A": {"tetragonal_along_a": 0.354, "polar_along_c": -0.119, "antipolar_along_c": -0.132}, "mean_stress_in_the_plane_GPa": -1.6}, "gap_eV": {"r²SCAN+rVV10": 4.32, "HSE06": 5.47}}}, "with the layers changing roles": {"motion": "The spacer layers turn polar as the polar ones turn into spacers. Halfway is the Pbcn structure, or the tetragonal one where the antipolar shift vanishes.", "barrier_meV_per_formula_unit": {"r²SCAN+rVV10": 32.1, "PBEsol": 29.7, "LDA": 39.5, "HSE06": 29.8}, "HSE06_along_the_band": {"about": "The r²SCAN+rVV10 top is image 17, where the start is 0. HSE06 was run on each inner image whose r²SCAN+rVV10 energy over the start is positive and exceeds 80% of HSE06's at that top, and its highest counts as its top. Its own path wasn't relaxed.", "energy_by_image_meV_per_formula_unit": {"2": 8.8, "3": 18.4, "4": 25.3, "5": 25.4, "6": 24.4, "7": 27.9, "8": 29.8, "9": 28.9, "10": 29.0, "11": 27.7, "12": 26.0, "13": 24.4, "14": 15.8, "16": 12.3, "17": 16.5, "18": 15.9, "19": 11.0}}, "polarisation_uC_per_cm2": {"r²SCAN+rVV10": 46.5, "r²SCAN": 43.2, "PBEsol": 47.9, "LDA": 50.9}, "reversed_state's_energy_meV_per_formula_unit": {"r²SCAN+rVV10": 9.0, "r²SCAN": 8.5, "PBEsol": 8.3, "LDA": 8.7}, "no_field": "In r²SCAN+rVV10, r²SCAN, PBEsol and LDA the band takes another way, or is too irregular for one.", "antipolar_shift_near_halfway_A": {"r²SCAN+rVV10": 0.05, "r²SCAN": 0.05, "PBEsol": 0.01, "LDA": 0.02}, "r²SCAN+rVV10": {"anions'_mean_travel_against_the_cations_A": 0.492, "effective_charge_of_an_anion_over_that_travel_e": -1.97, "images": {"charge_switched_uC_per_cm2": [0.0, 5.9, 12.0, 18.5, 27.0, 33.0, 39.4, 41.1, 44.8, 46.2, 46.2, 47.1, 48.6, 50.4, 52.0, 49.2, 62.6, 67.3, 75.9, 82.3, 88.2, 92.9], "energy_meV_per_formula_unit": [0.0, 4.1, 13.3, 22.6, 27.6, 27.0, 25.2, 26.6, 28.3, 28.4, 28.7, 29.5, 30.9, 31.8, 28.5, 8.5, 29.6, 32.1, 26.4, 18.0, 11.9, 9.0], "largest_force_left_eV_per_A": 0.06}}, "top": {"r²SCAN+rVV10": {"a_b_c_A": [5.273, 5.019, 5.111], "angles_deg": [90.6, 94.8, 90.0], "volume_per_cation_site_A3": 33.69, "by_element": {"Al": {"coordination": 5.5, "bond_A": 1.932}, "Zr": {"coordination": 6.2, "bond_A": 2.114, "bader_charge_e": 2.69}, "Ta": {"coordination": 6.4, "bond_A": 2.031, "bader_charge_e": 3.04}, "O": {"coordination": 3.1, "bond_A": 2.096, "bader_charge_e": -1.35}}, "mean_anion_shifts_from_fluorite_A": {"tetragonal_along_a": 0.381, "polar_along_c": -0.108, "antipolar_along_c": 0.206}, "mean_stress_in_the_plane_GPa": -4.0}, "gap_eV": {"r²SCAN+rVV10": 4.17, "HSE06": 5.29}}}, "across the cation planes": {"motion": "The threefold oxygens go on through a plane of cations, by the Pbcm structure. That moves charge the opposite way to the other two routes.", "barrier_meV_per_formula_unit": {"r²SCAN+rVV10": 134.1, "r²SCAN": 151.1, "PBEsol": 135.5, "LDA": 127.8, "HSE06": 171.0}, "polarisation_uC_per_cm2": {"r²SCAN+rVV10": 75.0, "r²SCAN": 77.8, "PBEsol": 74.2, "LDA": 72.8}, "steepest_slope_as_a_field_there_and_back_MV_per_cm": {"r²SCAN+rVV10": [14.7, 15.6], "r²SCAN": [15.8, 16.8], "PBEsol": [14.4, 14.9], "LDA": [14.3, 14.7]}, "reversed_state's_energy_meV_per_formula_unit": {"r²SCAN+rVV10": 2.4, "r²SCAN": 1.3, "PBEsol": 2.4, "LDA": 3.0}, "r²SCAN+rVV10": {"anions'_mean_travel_against_the_cations_A": 0.776, "effective_charge_of_an_anion_over_that_travel_e": -2.02, "images": {"charge_switched_uC_per_cm2": [0.0, 20.0, 36.0, 54.7, 73.1, 96.5, 116.1, 131.6, 143.3, 150.0], "energy_meV_per_formula_unit": [0.0, 7.6, 37.4, 82.4, 120.3, 134.3, 113.6, 75.5, 31.5, 6.9, 2.4], "largest_force_left_eV_per_A": 0.04}}, "top": {"r²SCAN+rVV10": {"a_b_c_A": [5.273, 5.019, 4.945], "angles_deg": [90.3, 90.0, 90.0], "volume_per_cation_site_A3": 32.71, "by_element": {"Al": {"coordination": 5.5, "bond_A": 1.97}, "Zr": {"coordination": 6.3, "bond_A": 2.139, "bader_charge_e": 2.68}, "Ta": {"coordination": 5.8, "bond_A": 2.0, "bader_charge_e": 3.01}, "O": {"coordination": 3.1, "bond_A": 2.104, "bader_charge_e": -1.35}}, "mean_anion_shifts_from_fluorite_A": {"tetragonal_along_a": 0.367, "polar_along_c": 0.613, "antipolar_along_c": 0.615}, "mean_stress_in_the_plane_GPa": 3.1}, "gap_eV": {"r²SCAN+rVV10": 4.08, "HSE06": 5.18}}}}, "easiest_uniform_route": {"r²SCAN+rVV10": "by the tetragonal structure", "PBEsol": "by the tetragonal structure or with the layers changing roles (within 2 meV)", "LDA": "by the tetragonal structure", "HSE06": "by the tetragonal structure"}, "lowest_free_path_found": {"search": "PET-MAD relaxed 14 paths, towards 3 reversed states. The one that was kept, by its r²SCAN+rVV10 top, began as the route by the tetragonal structure, taken as a moving front. It has 2 high summits in PET-MAD, of which r²SCAN+rVV10 refined 1.", "barrier_meV_per_formula_unit": {"r²SCAN+rVV10": 20.7, "PBEsol": 22.5, "LDA": 22.3, "HSE06": 17.6}, "r²SCAN+rVV10": {"barrier_eV_per_cell": 0.66, "barrier_over_the_lowest_uniform_one": 0.73, "rows_of_oxygen_at_the_top": {"under a fifth of the way": 0, "on their way": 6, "over four fifths of the way": 2}}, "top": {"r²SCAN+rVV10": {"a_b_c_A": [5.273, 5.019, 5.073], "angles_deg": [89.4, 88.6, 90.0], "volume_per_cation_site_A3": 33.55, "by_element": {"Al": {"coordination": 4.7, "bond_A": 1.877, "bader_charge_e": 2.59}, "Zr": {"coordination": 6.2, "bond_A": 2.125, "bader_charge_e": 2.69}, "Ta": {"coordination": 6.0, "bond_A": 2.014, "bader_charge_e": 3.03}, "O": {"coordination": 3.0, "bond_A": 2.096, "bader_charge_e": -1.35}}, "mean_anion_shifts_from_fluorite_A": {"tetragonal_along_a": 0.353, "polar_along_c": -0.105, "antipolar_along_c": -0.128}, "mean_stress_in_the_plane_GPa": -1.2}, "gap_eV": {"r²SCAN+rVV10": 4.31, "HSE06": 5.45}}}, "changes": {"from": "ZrO2 with Al on 6.25% of the cation sites and Ta on 6.25% of the cation sites, stress-free", "the barrier to uniform reversal by the tetragonal structure, in meV per formula unit": {"r²SCAN+rVV10": 1.3, "PBEsol": -0.5, "HSE06": 0.1, "methods_agree_on_the_sign": "too close to tell among these, but there is no value in r²SCAN"}, "the barrier to uniform reversal with the layers changing roles, in meV per formula unit": "Not compared, as the two cases' bands pass by different structures halfway.", "the barrier to uniform reversal across the cation planes, in meV per formula unit": {"r²SCAN+rVV10": 7.8, "r²SCAN": 9.7, "PBEsol": 7.3, "LDA": 5.0, "HSE06": 10.6, "methods_agree_on_the_sign": "yes"}, "the barrier on the lowest free path found, in meV per formula unit": {"LDA": 9.0, "methods_agree_on_the_sign": "yes among these, but there is no value in r²SCAN", "note": "In the other case the free path's top may not be its true saddle. Its record lists a further doubt on this. The two paths lead to different reversed states, by different routes, which the methods can rank differently."}, "the polarisation that reverses by the tetragonal structure, in μC/cm²": {"r²SCAN+rVV10": -0.4, "r²SCAN": -0.5, "PBEsol": -0.4, "LDA": -0.4, "methods_agree_on_the_sign": "yes"}, "the polarisation that reverses across the cation planes, in μC/cm²": {"r²SCAN+rVV10": 0.3, "r²SCAN": -0.7, "PBEsol": 0.6, "LDA": 0.5, "methods_agree_on_the_sign": "no"}}, "r²SCAN+rVV10_structure_at_the_top_by_the_tetragonal_structure": {"cell_A": [[10.545, 0.0, 0.0], [0.0, 10.038, 0.0], [0.317, 0.072, 10.141]], "fractional_positions": {"Al": "0.9844 0.9934 0.0140; 0.4846 0.4930 0.5255", "Zr": "0.9869 0.0089 0.5217; 0.0031 0.2344 0.2603; 0.0105 0.2326 0.7846; 0.9880 0.4955 0.0194; 0.9990 0.5013 0.5179; 0.9994 0.7582 0.2587; 0.0071 0.7480 0.7786; 0.2645 0.0153 0.2739; 0.2577 0.0064 0.7809; 0.2480 0.2529 0.0261; 0.2409 0.2518 0.5308; 0.2553 0.5051 0.7728; 0.2415 0.7539 0.0192; 0.2323 0.7630 0.5115; 0.4958 0.9986 0.0239; 0.4865 0.0002 0.5273; 0.5083 0.2492 0.2851; 0.5040 0.2572 0.7679; 0.4878 0.5021 0.0305; 0.5127 0.7333 0.2902; 0.7572 0.0013 0.2747; 0.7532 0.0096 0.7791; 0.7339 0.2489 0.0181; 0.7406 0.2497 0.5240; 0.7647 0.5007 0.2807; 0.7644 0.5055 0.7697; 0.7372 0.7453 0.0289; 0.7473 0.7492 0.5254", "Ta": "0.2552 0.5185 0.2803; 0.5088 0.7340 0.7733", "O": "0.1600 0.1320 0.1600; 0.1044 0.1298 0.4032; 0.1440 0.1149 0.6544; 0.0975 0.0975 0.9119; 0.0841 0.3597 0.1197; 0.1729 0.3811 0.3811; 0.0846 0.3586 0.6278; 0.1616 0.3499 0.8713; 0.1533 0.6172 0.1494; 0.1031 0.6247 0.3863; 0.1593 0.6169 0.6387; 0.1036 0.6090 0.8956; 0.0749 0.8631 0.0985; 0.1538 0.8697 0.3602; 0.0735 0.8565 0.6135; 0.1721 0.8427 0.8540; 0.4067 0.1350 0.1531; 0.3564 0.1379 0.4044; 0.3931 0.1331 0.6535; 0.3531 0.1253 0.9061; 0.3273 0.3976 0.1454; 0.4196 0.4005 0.3873; 0.3424 0.3849 0.6365; 0.4021 0.3819 0.8949; 0.3944 0.6385 0.1503; 0.3459 0.6353 0.3935; 0.4228 0.6234 0.6459; 0.3560 0.6347 0.8892; 0.3272 0.9016 0.1134; 0.4063 0.8846 0.3779; 0.3250 0.8937 0.6207; 0.4194 0.8797 0.8674; 0.6527 0.1114 0.1461; 0.6032 0.1103 0.4017; 0.6420 0.1255 0.6526; 0.5992 0.1242 0.8978; 0.5766 0.3541 0.1207; 0.6730 0.3440 0.3604; 0.5831 0.3761 0.6158; 0.6562 0.3683 0.8715; 0.6449 0.6088 0.1553; 0.5983 0.6004 0.4204; 0.6625 0.6451 0.6738; 0.5953 0.6235 0.9033; 0.5794 0.8545 0.1349; 0.6560 0.8545 0.3829; 0.5737 0.8637 0.6403; 0.6593 0.8656 0.8864; 0.9114 0.1035 0.1412; 0.8531 0.1341 0.3931; 0.8936 0.1418 0.6459; 0.8501 0.1385 0.8949; 0.8351 0.3756 0.1269; 0.9233 0.3911 0.3673; 0.8317 0.4013 0.6109; 0.9104 0.3891 0.8688; 0.8982 0.6200 0.1498; 0.8544 0.6339 0.3994; 0.9076 0.6341 0.6476; 0.8523 0.6351 0.8996; 0.8338 0.8663 0.1417; 0.9066 0.8891 0.3798; 0.8267 0.8989 0.6256; 0.9151 0.8972 0.8799"}}, "notes_on_the_results": {"doubts": ["In r²SCAN the band by the tetragonal structure settled on another way than in r²SCAN+rVV10, so its top (19.0 meV per formula unit) isn't counted as this route's barrier.", "In r²SCAN the band with the layers changing roles settled on another way than in r²SCAN+rVV10, so its top (27.6 meV per formula unit) isn't counted as this route's barrier.", "In r²SCAN no saddle was found near the free path's top, so it has no value there."]}, "run_times": ["tighter r²SCAN+rVV10 relaxations of the phases in our DFT code, 6 runs (96 atoms): 56 to 111 s each on 8 vCPUs (AMD EPYC 9755, Intel Xeon).", "one route's r²SCAN+rVV10 relaxations and elastic bands in our DFT code, with starts and steps from PET-MAD, 3 runs (96 atoms): 794 to 4,814 s each on 8 vCPUs (AMD EPYC 9755).", "a search for paths with PET-MAD, and its r²SCAN+rVV10 saddles in our DFT code, 2 runs (96 atoms): 1,203 to 2,753 s each on 16 vCPUs (Intel Xeon 6975P-C, Intel Xeon Platinum 8488C).", "r²SCAN+rVV10 single points in our DFT code, with a search for lower electronic states and Bader charges (96 atoms): 1,579 s on 8 vCPUs (AMD EPYC 9755).", "the phases, bands and saddle relaxed again in r²SCAN, in our DFT code, with steps from PET-MAD (96 atoms): 5,433 s on 8 vCPUs (AMD EPYC 9755).", "tighter r²SCAN relaxations of the phases in our DFT code (96 atoms): 267 s on 8 vCPUs (AMD EPYC 9755).", "r²SCAN single points in our DFT code, with a search for lower electronic states (96 atoms): 734 s on 8 vCPUs (AMD EPYC 9755).", "the phases, bands and saddle relaxed again in PBEsol, in our DFT code, with steps from PET-MAD (96 atoms): 1,402 s on 8 vCPUs (AMD EPYC 9755).", "tighter PBEsol relaxations of the phases in our DFT code (96 atoms): 191 s on 8 vCPUs (AMD EPYC 9755).", "PBEsol single points in our DFT code, with a search for lower electronic states (96 atoms): 221 s on 8 vCPUs (AMD EPYC 9755).", "the phases, bands and saddle relaxed again in LDA, in our DFT code, with steps from PET-MAD (96 atoms): 1,626 s on 8 vCPUs (AMD EPYC 9755).", "tighter LDA relaxations of the phases in our DFT code (96 atoms): 175 s on 8 vCPUs (AMD EPYC 9755).", "LDA single points in our DFT code, with a search for lower electronic states (96 atoms): 150 s on 8 vCPUs (AMD EPYC 9755).", "HSE06 single points in our DFT code, with a search for lower electronic states, 2 runs (96 atoms): 62 to 113 s each on one H100.", "r²SCAN+rVV10 single points in our DFT code, with a search for lower electronic states and Berry phases (96 atoms): 2,734 s on 8 vCPUs (AMD EPYC 9755).", "r²SCAN single points in our DFT code, with a search for lower electronic states and Berry phases (96 atoms): 3,838 s on 8 vCPUs (AMD EPYC 9755).", "PBEsol single points in our DFT code, with a search for lower electronic states and Berry phases (96 atoms): 563 s on 8 vCPUs (AMD EPYC 9755).", "LDA single points in our DFT code, with a search for lower electronic states and Berry phases (96 atoms): 590 s on 8 vCPUs (AMD EPYC 9755)."]}